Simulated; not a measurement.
{"material": "amorphous Hf₀.₅La₀.₅O₁.₂₇N₀.₃₂ on InSb", "family": "amorphous insulators on silicon, germanium and other cubic channels", "design": {"channel": "InSb", "host": "La", "guest": "Hf", "share": 0.5, "nitrogen": 0.2}, "what": "one periodic stack of amorphous Hf₀.₅La₀.₅O₁.₂₇N₀.₃₂ and InSb(001), with two interfaces", "formula": "Hf33In48La33N23O93Sb40", "method": "A stack is periodic, with two abrupt interfaces on InSb(001), and has no native oxide, interlayer, hydrogen or fixed charge. Both of the channel's faces end in In. The insulator has just enough extra anions to take the electrons of the faces' cut bonds. The insulator was melted and quenched between the faces by the learned potential PET-MAD, with every mass set to 25 u, under restraints that keep the channel whole, its back bonds free of anions, the anions apart and the film unpolarised. Then r²SCAN relaxed it for up to about eight steps at one k-point, with the channel's inner planes held, and lined up the two sides by the potentials at their atoms. The insulator's edges are medians over 6 cells of the glass alone, which PET-MAD quenched and r²SCAN relaxed. They are from PBE0 with 1/ε∞ of exact exchange, in one snapshot of PET-MAD's zero-point and 300 K vibrations. The channel's edges are HSE06's at r²SCAN's lattice, with the valence edge raised as spin–orbit coupling raises r²SCAN's. The code is our DFT code, but for the channel's lattice and spin–orbit shift and the glass's ε∞, which are VASP's.", "check_against_measurements": {"summary": "This method failed its check, against internal photoemission from one group on 12 channels and photoemission from seven groups on silicon. Between channels, a change in the insulator's conduction edge over the channel's valence edge was 0.68 eV off (root mean square), where 0.5 was allowed and predicting no change gives 0.70. A change of insulator was 0.69 eV off for electrons, against 0.64, and 0.87 for holes, against 0.92. Without silica, both were about twice as far off as predicting no change. Against internal photoemission, the conduction edges of insulators other than silica lay 0.5 eV too low on silicon, on average, and 0.5 eV too high on germanium. Barriers for holes were 0.7 eV too high on average, and Al₂O₃'s and HfO₂'s on silicon 0.9 to 2.3 eV too high. Nine of the alloy channels weren't compared, SiGe among them. The channel's gap, which the barrier for electrons subtracts, is unchecked, as are the density, the permittivity and the bonds.", "properties": {}}, "caveats": ["The potential feels no long-range field, and it sets where the ions near the interface end up, and so the interface's dipole. Melting eight pairs again in r²SCAN moved their mean barriers by up to 0.7 eV, and the standard errors leave that out.", "A stack has a gap if r²SCAN gives it over 0.3 eV at its one k-point. The others are averaged in, and the mean is unsound if they are the majority.", "By our own rule, a cell is partly crystallised if its cations' strongest Bragg peak is over half a perfect crystal's. Glassy ones have 0.15 to 0.4 of it, and some lie between.", "The hybrid's gaps of these glasses can miss those of real films by about 2 eV either way. Silica's is 9.9 eV against a measured 8.9 (Afanas'ev and Stesmans, 2000)."], "caution": "Some of these results are doubtful; see the notes after them.", "this_stack": {"electron_barrier_ev": 3.176, "hole_barrier_ev": 1.235, "r2scan_gap_at_one_k_point_ev": 0.627}, "mean_of_all_stacks": {"electron_barrier_ev": 2.874, "hole_barrier_ev": 1.534, "percent_with_a_gap": 90.0}, "partly_crystallised": false, "strongest_bragg_peak_of_the_cations": 0.199, "mean_atom_of_the_channel_faces": {"bonds_to_insulator_anions": 2.062, "bonds_to_insulator_cations": 0.062, "bonds_along_the_face": 0.0, "share_with_under_four_bonds": 0.062}, "largest_force_left_ev_angstrom": 0.413, "quench_ps": 13.8, "structure_from_learned_potential": {"lattice_angstrom": [[13.113, 0.0, 0.0], [0.0, 13.113, 0.0], [0.0, 0.0, 34.845]], "sites_fractional": [["In", 0.0089, 0.0188, 0.4565], ["In", 0.2079, 0.2197, 0.4681], ["In", 0.9538, 0.4562, 0.4725], ["In", 0.1879, 0.7267, 0.4853], ["In", 0.4871, 0.9741, 0.4677], ["In", 0.746, 0.2763, 0.4667], ["In", 0.4872, 0.5466, 0.4683], ["In", 0.7151, 0.7106, 0.4743], ["Sb", 0.111, 0.3702, 0.4224], ["Sb", 0.3723, 0.1238, 0.4284], ["Sb", 0.1279, 0.8635, 0.4249], ["Sb", 0.3514, 0.6537, 0.4231], ["Sb", 0.605, 0.3915, 0.4249], ["Sb", 0.8581, 0.1344, 0.4217], ["Sb", 0.6281, 0.8635, 0.4243], ["Sb", 0.865, 0.6133, 0.4268], ["In", 0.9949, 0.2465, 0.3742], ["In", 0.2513, 0.9966, 0.3769], ["In", 0.9937, 0.7424, 0.3778], ["In", 0.2522, 0.5035, 0.378], ["In", 0.4986, 0.2512, 0.3768], ["In", 0.7445, 0.9953, 0.3758], ["In", 0.4954, 0.7457, 0.3757], ["In", 0.7455, 0.4964, 0.3758], ["Sb", 0.125, 0.125, 0.3293], ["Sb", 0.375, 0.375, 0.3293], ["Sb", 0.125, 0.625, 0.3293], ["Sb", 0.375, 0.875, 0.3293], ["Sb", 0.625, 0.125, 0.3293], ["Sb", 0.875, 0.375, 0.3293], ["Sb", 0.625, 0.625, 0.3293], ["Sb", 0.875, 0.875, 0.3293], ["In", 0.0, 0.0, 0.2822], ["In", 0.25, 0.25, 0.2822], ["In", 0.0, 0.5, 0.2822], ["In", 0.25, 0.75, 0.2822], ["In", 0.5, 0.0, 0.2822], ["In", 0.75, 0.25, 0.2822], ["In", 0.5, 0.5, 0.2822], ["In", 0.75, 0.75, 0.2822], ["Sb", 0.125, 0.375, 0.2352], ["Sb", 0.375, 0.125, 0.2352], ["Sb", 0.125, 0.875, 0.2352], ["Sb", 0.375, 0.625, 0.2352], ["Sb", 0.625, 0.375, 0.2352], ["Sb", 0.875, 0.125, 0.2352], ["Sb", 0.625, 0.875, 0.2352], ["Sb", 0.875, 0.625, 0.2352], ["In", 0.0, 0.25, 0.1882], ["In", 0.25, 0.0, 0.1882], ["In", 0.0, 0.75, 0.1882], ["In", 0.25, 0.5, 0.1882], ["In", 0.5, 0.25, 0.1882], ["In", 0.75, 0.0, 0.1882], ["In", 0.5, 0.75, 0.1882], ["In", 0.75, 0.5, 0.1882], ["Sb", 0.125, 0.125, 0.1411], ["Sb", 0.375, 0.375, 0.1411], ["Sb", 0.125, 0.625, 0.1411], ["Sb", 0.375, 0.875, 0.1411], ["Sb", 0.625, 0.125, 0.1411], ["Sb", 0.875, 0.375, 0.1411], ["Sb", 0.625, 0.625, 0.1411], ["Sb", 0.875, 0.875, 0.1411], ["In", 0.996, 0.0023, 0.0956], ["In", 0.2644, 0.239, 0.0943], ["In", 0.0056, 0.4955, 0.0964], ["In", 0.2387, 0.7639, 0.095], ["In", 0.4965, 0.0012, 0.095], ["In", 0.7495, 0.2511, 0.0915], ["In", 0.509, 0.4907, 0.0948], ["In", 0.7619, 0.7406, 0.0918], ["Sb", 0.1349, 0.3713, 0.0521], ["Sb", 0.391, 0.1258, 0.0417], ["Sb", 0.1154, 0.8873, 0.0443], ["Sb", 0.3695, 0.6215, 0.0575], ["Sb", 0.6316, 0.3737, 0.0366], ["Sb", 0.8816, 0.1274, 0.0463], ["Sb", 0.6303, 0.8823, 0.0479], ["Sb", 0.8979, 0.6099, 0.0422], ["In", 0.0072, 0.2649, 0.0026], ["In", 0.1977, 0.0701, 0.007], ["In", 0.0637, 0.7217, 0.991], ["In", 0.2578, 0.496, 0.0072], ["In", 0.5562, 0.2099, 0.9898], ["In", 0.7426, 0.0186, 0.9997], ["In", 0.5126, 0.727, 0.0149], ["In", 0.7962, 0.4415, 0.9887], ["O", 0.1126, 0.1048, 0.7457], ["O", 0.5591, 0.9073, 0.7893], ["La", 0.9191, 0.1337, 0.7059], ["O", 0.483, 0.2159, 0.6607], ["N", 0.0449, 0.4787, 0.8806], ["Hf", 0.9503, 0.3831, 0.7584], ["La", 0.6642, 0.933, 0.6344], ["O", 0.5995, 0.4279, 0.5399], ["O", 0.2452, 0.5057, 0.76], ["Hf", 0.7644, 0.9152, 0.9002], ["O", 0.1189, 0.1748, 0.9767], ["O", 0.6217, 0.2865, 0.7948], ["La", 0.6814, 0.0074, 0.7444], ["Hf", 0.7341, 0.2949, 0.756], ["La", 0.855, 0.085, 0.5993], ["O", 0.6172, 0.8025, 0.5826], ["Hf", 0.3622, 0.2232, 0.8315], ["La", 0.3261, 0.5318, 0.6127], ["O", 0.7944, 0.5465, 0.9413], ["La", 0.8714, 0.1906, 0.92], ["O", 0.2705, 0.3706, 0.6483], ["O", 0.7919, 0.6063, 0.7022], ["N", 0.1622, 0.3412, 0.7281], ["O", 0.0581, 0.4452, 0.5204], ["O", 0.6382, 0.9302, 0.8701], ["O", 0.4113, 0.7001, 0.9627], ["Hf", 0.1445, 0.0924, 0.6276], ["Hf", 0.0894, 0.03, 0.545], ["Hf", 0.8442, 0.1428, 0.8253], ["O", 0.7542, 0.7366, 0.6385], ["Hf", 0.0897, 0.3414, 0.8616], ["N", 0.4534, 0.3365, 0.8602], ["La", 0.6852, 0.2346, 0.6582], ["O", 0.6338, 0.3602, 0.7164], ["Hf", 0.4222, 0.0734, 0.6785], ["N", 0.3124, 0.6124, 0.6947], ["O", 0.1522, 0.2719, 0.9075], ["N", 0.8718, 0.2439, 0.7828], ["Hf", 0.5675, 0.0301, 0.8324], ["Hf", 0.1901, 0.1979, 0.7135], ["N", 0.2297, 0.4107, 0.8444], ["Hf", 0.1707, 0.1157, 0.911], ["O", 0.2146, 0.5126, 0.5643], ["O", 0.3112, 0.555, 0.897], ["O", 0.9728, 0.4322, 0.601], ["O", 0.567, 0.1422, 0.8748], ["O", 0.7838, 0.9156, 0.9572], ["La", 0.0008, 0.5079, 0.9425], ["O", 0.7017, 0.3862, 0.6053], ["O", 0.1401, 0.6581, 0.6197], ["O", 0.7581, 0.2416, 0.8635], ["O", 0.3238, 0.9605, 0.7005], ["Hf", 0.7317, 0.3363, 0.5472], ["O", 0.4424, 0.9725, 0.8617], ["N", 0.8073, 0.4336, 0.7751], ["Hf", 0.5871, 0.6822, 0.6211], ["La", 0.4575, 0.3145, 0.5292], ["N", 0.4443, 0.3936, 0.5978], ["O", 0.9714, 0.9602, 0.7315], ["O", 0.1286, 0.5161, 0.679], ["O", 0.2829, 0.6317, 0.8177], ["N", 0.5219, 0.0504, 0.7206], ["Hf", 0.1842, 0.5589, 0.8549], ["O", 0.0383, 0.9007, 0.5777], ["O", 0.3652, 0.4425, 0.9687], ["O", 0.407, 0.4022, 0.7106], ["La", 0.8449, 0.3983, 0.8429], ["O", 0.4531, 0.748, 0.8338], ["Hf", 0.9436, 0.8258, 0.5371], ["O", 0.1622, 0.5804, 0.9691], ["Hf", 0.9941, 0.9798, 0.8691], ["La", 0.3997, 0.0165, 0.5798], ["N", 0.1539, 0.0264, 0.8626], ["N", 0.9747, 0.054, 0.8188], ["O", 0.9708, 0.9624, 0.5118], ["O", 0.9822, 0.5342, 0.749], ["N", 0.7601, 0.8463, 0.72], ["O", 0.3862, 0.4727, 0.5077], ["O", 0.2478, 0.0273, 0.9498], ["La", 0.7796, 0.7171, 0.9674], ["O", 0.2842, 0.7534, 0.5315], ["O", 0.3365, 0.1622, 0.7186], ["O", 0.184, 0.5725, 0.4787], ["O", 0.2158, 0.957, 0.7871], ["O", 0.1109, 0.1101, 0.4944], ["O", 0.8578, 0.1952, 0.6493], ["La", 0.9443, 0.8458, 0.6363], ["La", 0.4306, 0.5358, 0.8399], ["O", 0.4056, 0.1961, 0.5747], ["O", 0.6165, 0.6727, 0.7398], ["O", 0.0679, 0.845, 0.8522], ["Hf", 0.447, 0.0903, 0.9071], ["O", 0.4586, 0.2123, 0.9442], ["La", 0.7903, 0.5367, 0.6407], ["N", 0.0138, 0.7492, 0.6995], ["O", 0.9162, 0.7072, 0.5861], ["O", 0.0894, 0.972, 0.6533], ["O", 0.6501, 0.2397, 0.5167], ["O", 0.4625, 0.9372, 0.5233], ["La", 0.3298, 0.3359, 0.9136], ["O", 0.6798, 0.0934, 0.6167], ["O", 0.5721, 0.6617, 0.4964], ["La", 0.2029, 0.8103, 0.5881], ["O", 0.8422, 0.9729, 0.6546], ["O", 0.3216, 0.8057, 0.9068], ["Hf", 0.6035, 0.2908, 0.8515], ["Hf", 0.5351, 0.7448, 0.7864], ["O", 0.9281, 0.3327, 0.7058], ["Hf", 0.1516, 0.6703, 0.6783], ["O", 0.8454, 0.5849, 0.8408], ["La", 0.4589, 0.7537, 0.5406], ["O", 0.5665, 0.7786, 0.6664], ["La", 0.6982, 0.6058, 0.8761], ["N", 0.9125, 0.3478, 0.9642], ["O", 0.0781, 0.6253, 0.819], ["Hf", 0.3185, 0.649, 0.7571], ["La", 0.5053, 0.8159, 0.8907], ["O", 0.5254, 0.6039, 0.8925], ["O", 0.3708, 0.8336, 0.6003], ["O", 0.669, 0.4283, 0.8615], ["O", 0.1985, 0.7801, 0.9683], ["La", 0.0412, 0.5792, 0.5693], ["N", 0.0975, 0.1914, 0.6672], ["O", 0.0149, 0.0777, 0.9155], ["O", 0.9294, 0.7429, 0.7796], ["Hf", 0.3794, 0.2715, 0.6252], ["La", 0.4797, 0.2501, 0.7436], ["N", 0.4753, 0.6154, 0.5911], ["N", 0.321, 0.1621, 0.8866], ["O", 0.0617, 0.734, 0.5264], ["O", 0.6872, 0.1398, 0.9684], ["La", 0.5406, 0.5121, 0.7133], ["Hf", 0.2296, 0.4624, 0.5118], ["O", 0.403, 0.7836, 0.7503], ["O", 0.8272, 0.8876, 0.5821], ["Hf", 0.2638, 0.4539, 0.7033], ["O", 0.9595, 0.6891, 0.946], ["O", 0.6491, 0.6735, 0.8162], ["N", 0.0469, 0.1349, 0.5818], ["O", 0.4808, 0.9782, 0.6388], ["N", 0.8107, 0.7594, 0.5177], ["N", 0.8426, 0.3701, 0.5056], ["O", 0.6994, 0.603, 0.5849], ["La", 0.337, 0.8888, 0.9696], ["La", 0.048, 0.3636, 0.6594], ["Hf", 0.1267, 0.0767, 0.8053], ["O", 0.9536, 0.2582, 0.8658], ["La", 0.3963, 0.9782, 0.765], ["O", 0.2981, 0.125, 0.6358], ["La", 0.3892, 0.8136, 0.6713], ["O", 0.0527, 0.3697, 0.8028], ["La", 0.1458, 0.9174, 0.7155], ["Hf", 0.9096, 0.8282, 0.7321], ["O", 0.1499, 0.6794, 0.8919], ["La", 0.7863, 0.6081, 0.7748], ["O", 0.2164, 0.8048, 0.6637], ["Hf", 0.5732, 0.4775, 0.5928], ["O", 0.2012, 0.2124, 0.8122], ["O", 0.8357, 0.0473, 0.8813], ["La", 0.9898, 0.3032, 0.5523], ["O", 0.2563, 0.308, 0.5141], ["La", 0.234, 0.8625, 0.8497], ["La", 0.9746, 0.7044, 0.8681], ["O", 0.3563, 0.3208, 0.7844], ["O", 0.8356, 0.2409, 0.5688], ["O", 0.8888, 0.8554, 0.8799], ["N", 0.7397, 0.1675, 0.7196], ["La", 0.5003, 0.5465, 0.9519], ["N", 0.4569, 0.1257, 0.803], ["O", 0.7056, 0.7644, 0.9103], ["O", 0.4576, 0.5932, 0.775], ["O", 0.7117, 0.0713, 0.8079], ["Hf", 0.0495, 0.6558, 0.7655], ["Hf", 0.2607, 0.6756, 0.9307], ["O", 0.6204, 0.6431, 0.9855], ["Hf", 0.6986, 0.7249, 0.6955], ["O", 0.219, 0.0, 0.5732], ["Hf", 0.2103, 0.3689, 0.786], ["Hf", 0.7627, 0.744, 0.5724], ["N", 0.6145, 0.5506, 0.6523], ["O", 0.1788, 0.7193, 0.7437], ["O", 0.4685, 0.9619, 0.9394]]}, "structure_after_r2scan": {"lattice_angstrom": [[13.113, 0.0, 0.0], [0.0, 13.113, 0.0], [0.0, 0.0, 34.845]], "sites_fractional": [["In", 0.0174, 0.0228, 0.4543], ["In", 0.2154, 0.2247, 0.4659], ["In", 0.9714, 0.4748, 0.4702], ["In", 0.1935, 0.7269, 0.4855], ["In", 0.492, 0.9771, 0.462], ["In", 0.7627, 0.2939, 0.4678], ["In", 0.4987, 0.5444, 0.4667], ["In", 0.7196, 0.7199, 0.4745], ["Sb", 0.1156, 0.3736, 0.4198], ["Sb", 0.3751, 0.127, 0.4249], ["Sb", 0.1318, 0.8647, 0.4234], ["Sb", 0.3584, 0.6538, 0.4232], ["Sb", 0.6148, 0.393, 0.4235], ["Sb", 0.8624, 0.1393, 0.4229], ["Sb", 0.6331, 0.8652, 0.421], ["Sb", 0.869, 0.6234, 0.4257], ["In", 0.9967, 0.2484, 0.374], ["In", 0.2515, 0.9969, 0.3763], ["In", 0.9964, 0.7461, 0.3771], ["In", 0.2555, 0.5065, 0.3785], ["In", 0.5025, 0.2546, 0.3766], ["In", 0.7493, 0.0007, 0.3759], ["In", 0.4977, 0.7464, 0.3749], ["In", 0.752, 0.5025, 0.3756], ["Sb", 0.125, 0.125, 0.3293], ["Sb", 0.375, 0.375, 0.3293], ["Sb", 0.125, 0.625, 0.3293], ["Sb", 0.375, 0.875, 0.3293], ["Sb", 0.625, 0.125, 0.3293], ["Sb", 0.875, 0.375, 0.3293], ["Sb", 0.625, 0.625, 0.3293], ["Sb", 0.875, 0.875, 0.3293], ["In", 0.0, 0.0, 0.2822], ["In", 0.25, 0.25, 0.2822], ["In", 0.0, 0.5, 0.2822], ["In", 0.25, 0.75, 0.2822], ["In", 0.5, 0.0, 0.2822], ["In", 0.75, 0.25, 0.2822], ["In", 0.5, 0.5, 0.2822], ["In", 0.75, 0.75, 0.2822], ["Sb", 0.125, 0.375, 0.2352], ["Sb", 0.375, 0.125, 0.2352], ["Sb", 0.125, 0.875, 0.2352], ["Sb", 0.375, 0.625, 0.2352], ["Sb", 0.625, 0.375, 0.2352], ["Sb", 0.875, 0.125, 0.2352], ["Sb", 0.625, 0.875, 0.2352], ["Sb", 0.875, 0.625, 0.2352], ["In", 0.0, 0.25, 0.1882], ["In", 0.25, 0.0, 0.1882], ["In", 0.0, 0.75, 0.1882], ["In", 0.25, 0.5, 0.1882], ["In", 0.5, 0.25, 0.1882], ["In", 0.75, 0.0, 0.1882], ["In", 0.5, 0.75, 0.1882], ["In", 0.75, 0.5, 0.1882], ["Sb", 0.125, 0.125, 0.1411], ["Sb", 0.375, 0.375, 0.1411], ["Sb", 0.125, 0.625, 0.1411], ["Sb", 0.375, 0.875, 0.1411], ["Sb", 0.625, 0.125, 0.1411], ["Sb", 0.875, 0.375, 0.1411], ["Sb", 0.625, 0.625, 0.1411], ["Sb", 0.875, 0.875, 0.1411], ["In", 0.993, 0.0035, 0.0952], ["In", 0.2613, 0.2408, 0.0953], ["In", 0.0038, 0.4979, 0.0965], ["In", 0.2386, 0.7645, 0.0947], ["In", 0.4937, 0.0023, 0.094], ["In", 0.7433, 0.2549, 0.0929], ["In", 0.5062, 0.4936, 0.0938], ["In", 0.7629, 0.7383, 0.0923], ["Sb", 0.1342, 0.3733, 0.0534], ["Sb", 0.3678, 0.117, 0.0422], ["Sb", 0.1088, 0.8831, 0.044], ["Sb", 0.3667, 0.6233, 0.0555], ["Sb", 0.6266, 0.3739, 0.0385], ["Sb", 0.8636, 0.1225, 0.0489], ["Sb", 0.6266, 0.8736, 0.0493], ["Sb", 0.8945, 0.611, 0.0431], ["In", 0.9845, 0.2718, 0.0123], ["In", 0.1656, 0.066, 0.002], ["In", 0.0651, 0.7182, 0.9901], ["In", 0.257, 0.4937, 0.0061], ["In", 0.5301, 0.2082, 0.9977], ["In", 0.7266, 0.0119, 0.9998], ["In", 0.5141, 0.7213, 0.0119], ["In", 0.7915, 0.4472, 0.9897], ["O", 0.1297, 0.0955, 0.7392], ["O", 0.5729, 0.9064, 0.7907], ["La", 0.9352, 0.1241, 0.6996], ["O", 0.5032, 0.2167, 0.6649], ["N", 0.0557, 0.4658, 0.8817], ["Hf", 0.9663, 0.3785, 0.7605], ["La", 0.6756, 0.9621, 0.6461], ["O", 0.6226, 0.4508, 0.5417], ["O", 0.2626, 0.4942, 0.7599], ["Hf", 0.7822, 0.9164, 0.9003], ["O", 0.0662, 0.1664, 0.9799], ["O", 0.6362, 0.2879, 0.7941], ["La", 0.6998, 0.0119, 0.7476], ["Hf", 0.7508, 0.299, 0.7564], ["La", 0.8637, 0.1049, 0.5948], ["O", 0.6239, 0.8231, 0.5783], ["Hf", 0.3858, 0.2154, 0.8304], ["La", 0.3387, 0.5342, 0.6134], ["O", 0.7981, 0.5464, 0.9412], ["La", 0.9261, 0.1774, 0.9235], ["O", 0.2953, 0.3716, 0.6464], ["O", 0.8226, 0.6556, 0.7047], ["N", 0.1904, 0.3265, 0.7259], ["O", 0.0748, 0.4669, 0.5169], ["O", 0.654, 0.9281, 0.8724], ["O", 0.4121, 0.7021, 0.9608], ["Hf", 0.1647, 0.0974, 0.6226], ["Hf", 0.1086, 0.0272, 0.541], ["Hf", 0.8611, 0.1442, 0.8289], ["O", 0.7635, 0.766, 0.6363], ["Hf", 0.1043, 0.3322, 0.8608], ["N", 0.4696, 0.3316, 0.8615], ["La", 0.708, 0.257, 0.6592], ["O", 0.6501, 0.3716, 0.7169], ["Hf", 0.4392, 0.068, 0.6771], ["N", 0.3404, 0.6059, 0.697], ["O", 0.1639, 0.2497, 0.9048], ["N", 0.8797, 0.2537, 0.7889], ["Hf", 0.585, 0.0267, 0.834], ["Hf", 0.2135, 0.1859, 0.7073], ["N", 0.2458, 0.4026, 0.845], ["Hf", 0.1988, 0.0969, 0.901], ["O", 0.2378, 0.5181, 0.5614], ["O", 0.3167, 0.5514, 0.9], ["O", 0.0098, 0.4319, 0.5972], ["O", 0.584, 0.1412, 0.8761], ["O", 0.7912, 0.9196, 0.9578], ["La", 0.0002, 0.5045, 0.9424], ["O", 0.7371, 0.4199, 0.605], ["O", 0.1679, 0.6587, 0.6176], ["O", 0.7716, 0.244, 0.8651], ["O", 0.3402, 0.956, 0.6984], ["Hf", 0.7609, 0.3646, 0.5476], ["O", 0.462, 0.9745, 0.8645], ["N", 0.8246, 0.4412, 0.7732], ["Hf", 0.5957, 0.7097, 0.618], ["La", 0.4953, 0.3258, 0.5342], ["N", 0.4798, 0.3999, 0.6021], ["O", 0.9845, 0.9373, 0.7221], ["O", 0.1542, 0.509, 0.6743], ["O", 0.288, 0.6265, 0.8185], ["N", 0.5461, 0.0284, 0.7147], ["Hf", 0.1938, 0.55, 0.8564], ["O", 0.0673, 0.8918, 0.5701], ["O", 0.3643, 0.433, 0.9701], ["O", 0.4264, 0.3974, 0.7087], ["La", 0.8566, 0.3961, 0.8442], ["O", 0.4484, 0.7671, 0.8337], ["Hf", 0.9577, 0.8243, 0.5331], ["O", 0.1604, 0.5806, 0.9698], ["Hf", 0.0147, 0.9665, 0.8632], ["La", 0.4233, 0.0237, 0.575], ["N", 0.1774, 0.0065, 0.8545], ["N", 0.9933, 0.0538, 0.8163], ["O", 0.9878, 0.9603, 0.5077], ["O", 0.0176, 0.5193, 0.7439], ["N", 0.7692, 0.8677, 0.7129], ["O", 0.4012, 0.4576, 0.503], ["O", 0.244, 0.0309, 0.9507], ["La", 0.7834, 0.7185, 0.9671], ["O", 0.2827, 0.7581, 0.5325], ["O", 0.3587, 0.15, 0.7217], ["O", 0.2138, 0.5746, 0.4729], ["O", 0.2298, 0.9453, 0.7799], ["O", 0.1246, 0.1081, 0.4895], ["O", 0.8784, 0.2187, 0.646], ["La", 0.9661, 0.8649, 0.6314], ["La", 0.4374, 0.5078, 0.8387], ["O", 0.4257, 0.2071, 0.5752], ["O", 0.6231, 0.686, 0.7399], ["O", 0.0773, 0.8308, 0.8427], ["Hf", 0.4698, 0.0895, 0.9098], ["O", 0.4563, 0.2144, 0.9461], ["La", 0.8128, 0.5807, 0.6379], ["N", 0.029, 0.7438, 0.6881], ["O", 0.926, 0.715, 0.5837], ["O", 0.127, 0.9651, 0.6446], ["O", 0.6732, 0.2638, 0.5194], ["O", 0.4676, 0.9394, 0.5168], ["La", 0.337, 0.3256, 0.9135], ["O", 0.6977, 0.1148, 0.6185], ["O", 0.5769, 0.665, 0.4928], ["La", 0.2275, 0.8276, 0.5958], ["O", 0.8753, 0.0012, 0.6504], ["O", 0.3209, 0.8076, 0.9054], ["Hf", 0.6223, 0.2877, 0.8514], ["Hf", 0.5407, 0.7469, 0.7896], ["O", 0.9455, 0.3182, 0.7102], ["Hf", 0.1626, 0.6645, 0.6762], ["O", 0.8514, 0.5859, 0.8415], ["La", 0.4599, 0.7605, 0.5384], ["O", 0.5744, 0.8013, 0.6643], ["La", 0.703, 0.6023, 0.8775], ["N", 0.9105, 0.3528, 0.9681], ["O", 0.0833, 0.6074, 0.8193], ["Hf", 0.3284, 0.637, 0.759], ["La", 0.5109, 0.818, 0.8919], ["O", 0.5277, 0.5945, 0.8894], ["O", 0.3959, 0.8469, 0.5935], ["O", 0.6797, 0.4283, 0.8596], ["O", 0.1998, 0.7793, 0.9684], ["La", 0.0621, 0.5877, 0.5695], ["N", 0.1076, 0.1884, 0.6635], ["O", 0.0469, 0.0543, 0.9109], ["O", 0.9385, 0.7309, 0.7724], ["Hf", 0.407, 0.2764, 0.6274], ["La", 0.5001, 0.2519, 0.7413], ["N", 0.488, 0.6252, 0.5922], ["N", 0.344, 0.1516, 0.8847], ["O", 0.0546, 0.7176, 0.5159], ["O", 0.6418, 0.1194, 0.9742], ["La", 0.5492, 0.5196, 0.7122], ["Hf", 0.2437, 0.4653, 0.5097], ["O", 0.4077, 0.7787, 0.7526], ["O", 0.8547, 0.9055, 0.5776], ["Hf", 0.2813, 0.4465, 0.7022], ["O", 0.9621, 0.6874, 0.9456], ["O", 0.6531, 0.6782, 0.8185], ["N", 0.0614, 0.1327, 0.577], ["O", 0.5037, 0.0012, 0.632], ["N", 0.8148, 0.7771, 0.5155], ["N", 0.8585, 0.3941, 0.5019], ["O", 0.71, 0.631, 0.5837], ["La", 0.3358, 0.8917, 0.9698], ["La", 0.0504, 0.358, 0.6599], ["Hf", 0.1454, 0.0674, 0.7998], ["O", 0.97, 0.2483, 0.8661], ["La", 0.4126, 0.9808, 0.7634], ["O", 0.3119, 0.1375, 0.6393], ["La", 0.4056, 0.793, 0.6842], ["O", 0.0745, 0.3537, 0.8022], ["La", 0.1589, 0.9085, 0.7136], ["Hf", 0.9151, 0.8056, 0.7224], ["O", 0.1547, 0.6747, 0.8906], ["La", 0.789, 0.6112, 0.7764], ["O", 0.241, 0.7938, 0.6654], ["Hf", 0.5974, 0.4986, 0.595], ["O", 0.2289, 0.198, 0.8082], ["O", 0.8578, 0.0472, 0.8834], ["La", 0.0239, 0.3114, 0.5487], ["O", 0.2331, 0.3119, 0.5141], ["La", 0.2506, 0.8374, 0.8416], ["La", 0.9819, 0.6994, 0.8671], ["O", 0.3812, 0.3228, 0.7862], ["O", 0.8631, 0.2622, 0.564], ["O", 0.903, 0.8531, 0.8777], ["N", 0.754, 0.1735, 0.7184], ["La", 0.4924, 0.5428, 0.9482], ["N", 0.4805, 0.1219, 0.8015], ["O", 0.7216, 0.7634, 0.9105], ["O", 0.47, 0.5896, 0.777], ["O", 0.7288, 0.0709, 0.8121], ["Hf", 0.0627, 0.6433, 0.7663], ["Hf", 0.2632, 0.6787, 0.9298], ["O", 0.6199, 0.6385, 0.9819], ["Hf", 0.6998, 0.742, 0.6952], ["O", 0.2398, 0.0133, 0.5707], ["Hf", 0.2297, 0.3551, 0.7845], ["Hf", 0.7699, 0.7751, 0.5711], ["N", 0.6403, 0.5865, 0.6548], ["O", 0.1871, 0.7072, 0.7426], ["O", 0.4727, 0.9569, 0.9413]]}, "definitions": "The barrier for holes is the channel's valence edge less the insulator's, and that for electrons is the insulator's conduction edge less the channel's. By our own rule, the glass's valence edge passes over one filled level for every 20 anions, which in oxides usually puts it 0.2 to 0.7 eV under the highest, and with nitrogen can put it further. Its conduction edge passes over up to as many empty levels that are spread over fewer than ten atoms.", "notes_on_the_results": {"caveats": ["The channel has next to no gap in this calculation, and any that the real one has would lower the barrier for electrons."]}, "run_times": ["r²SCAN and HSE06 on the channel's crystal in our DFT code (8 atoms): 59 s on 16 vCPUs (AMD EPYC).", "melt, quench and vibrations of the glass with PET-MAD, 6 runs (98 atoms): 749 to 2,158 s each on 4 vCPUs (AMD EPYC, Intel Xeon).", "r²SCAN relaxation of the glass in our DFT code, 6 runs (98 atoms): 384 to 1,051 s each on 16 vCPUs (AMD EPYC, Intel Xeon).", "levels of the glass in our DFT code, once with HSE06 and twice with dielectric-dependent PBE0, 6 runs (98 atoms): 467 to 2,624 s each on 16 vCPUs (AMD EPYC, Intel Xeon).", "melt and quench of the insulator on the channel with PET-MAD, 10 runs (270 atoms): 1,353 to 10,587 s each on 16 vCPUs (AMD EPYC).", "r²SCAN relaxation of the stack in our DFT code, 10 runs (270 atoms): 791 to 1,248 s each on 16 vCPUs (AMD EPYC, Intel Xeon)."]}